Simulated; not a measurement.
{"formula": "Ba6RhAg2Au", "space_group": "P2_1/c", "property": "electric field gradients and quadrupole couplings", "method": {"name": "r²SCAN", "program": "dft", "known_error": "These runs use's own PAW data, which differ from the ground state's."}, "notes": ["The gradients are for atoms at rest. Vzz is the tensor's principal value of largest size. A coupling is the size of eQVzz/h, for the isotope's tabulated quadrupole moment Q (Stone, IAEA, INDC(NDS)-0833, 2021). A site's number counts its element's sites in the structure's order.", "Spin–orbit coupling is left out, which can move the gradients at and beside Au. In our tests it moved some heavy elements' by next to nothing, and Bi's in Bi₂Se₃ by over half.", "At Ba1, Ba2, Ba3, Rh and Ag, a coarser mesh of k-points may change the gradient by up to a quarter, or by 0.04 × 10²¹ V/m² where it is small."], "caution": "Some of these results are doubtful; see the notes after them.", "values": {"sites": {"Ba1": {"Vzz_1e21_V_per_m2": 3.76, "asymmetry": 0.69, "isotope": "137Ba", "quadrupole_coupling_size_MHz": 21.5, "highest_NQR_line_MHz": 11.6}, "Ba2": {"Vzz_1e21_V_per_m2": -5.33, "asymmetry": 0.48, "isotope": "137Ba", "quadrupole_coupling_size_MHz": 30.4, "highest_NQR_line_MHz": 15.8}, "Ba3": {"Vzz_1e21_V_per_m2": -5.15, "asymmetry": 0.15, "isotope": "137Ba", "quadrupole_coupling_size_MHz": 29.4, "highest_NQR_line_MHz": 14.7}, "Rh": {"Vzz_1e21_V_per_m2": -0.84, "asymmetry": 0.89}, "Ag": {"Vzz_1e21_V_per_m2": 3.07, "asymmetry": 0.9}, "Au": {"Vzz_1e21_V_per_m2": 4.92, "asymmetry": 0.91, "Vzz_axis": "towards a neighbouring Ba", "isotope": "197Au", "quadrupole_coupling_size_MHz": 65.0, "highest_NQR_line_MHz": 36.7}}}, "structure": {"cell": {"a": 7.942, "b": 8.802, "c": 14.055, "beta": 123.03}, "sites": [["Ba", "4e", 0.105, 0.0406, 0.2408], ["Ba", "4e", 0.231, 0.6952, 0.0658], ["Ba", "4e", 0.3761, 0.1729, 0.0623], ["Rh", "2a", 0, 0, 0], ["Ag", "4e", 0.3031, 0.1063, 0.7545], ["Au", "2d", 0.5, 0, 0.5]], "relaxed_in": "r²SCAN", "starting_structure": "a calculated one from the Alexandria database"}, "ground_state": {"method": "r²SCAN", "program": "dft", "energy_above_hull_meV_per_atom": 23, "magnetic_order": "none"}, "notes_on_the_results": {"notes": ["By Löwdin's projections in the DFT code, Au's d orbitals hold 9.71 electrons, and dxy + dx²−y² − (dxz + dyz)/2 − dz² is +0.01, with z along the axis of Vzz. These counts move charge from anions to cations, so they compare only between sites with like neighbours, and to about 0.03 electron. A positive imbalance makes Vzz more positive, but uneven p orbitals, which aren't counted, often outweigh it.", "The gradient at Au is less sure than the known error says. Those of linear gold(I) were 11 to 38% too small, and those of square-planar gold(III) up to 1.9 mm/s off, most of all where the measured one is near zero.", "Where the asymmetry is near 1, Vzz's sign and axis say little."]}, "run_times": {"this_property": ["r²SCAN single point with electric field gradients (20 atoms, 252 k-points): 62 s on 16 vCPUs (Intel Xeon).", "r²SCAN single point with electric field gradients on a coarser k-mesh as a check (20 atoms, 120 k-points): 3.5 min on 4 vCPUs (Intel Xeon).", "r²SCAN single point (20 atoms, 120 k-points): 56 s on 16 vCPUs (AMD EPYC).", "Together these used 46 vCPU-minutes."]}}